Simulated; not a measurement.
{"formula": "NiO", "space_group": "Fm-3m", "property": "sound speeds, the Debye temperature, and rough estimates of the thermal conductivity", "method": {"name": "Christoffel's equation for sound, starting from the crystal as relaxed in r²SCAN+D4", "program": "dft", "run_in": "r²SCAN+D4", "by_quantity": ["Debye temperature, longitudinal speed of sound, transverse speed of sound: r²SCAN+D4, from the elastic constants"], "in_general": "The elastic constants, from strained cells in the ground state's own method, give the speeds and the Debye temperature. Cahill's model gives the conductivity of a glass, and Slack's formula a rough one for the crystal, with no scattering calculated and the anharmonicity guessed from Poisson's ratio. In our test on 51 measured crystals, with r²SCAN's elastic constants, Slack's was typically off by a factor of 2.6, either way. The ground state's own program gives the stresses. Our own scripts fit the elastic constants to them, and apply the published formulas."}, "structure": {"cell": {"a": 4.153}, "sites": [["Ni", "4a", 0, 0, 0], ["O", "4b", 0.5, 0.5, 0.5]], "relaxed_in": "r²SCAN+D4", "starting_structure": "a measured one from the Crystallography Open Database"}, "values": {"longitudinal_sound_speed_of_a_polycrystal_in_km/s": 7.21, "shear_sound_speed_of_a_polycrystal_in_km/s": 3.84, "Debye_mean_of_the_sound_speeds_in_km/s": 4.27, "highest_sound_speed_in_any_direction_in_km/s": 7.73, "lowest_sound_speed_in_any_direction_in_km/s": 3.43, "acoustic_impedance_of_a_polycrystal_in_MRayl": 50.0, "Debye_temperature_from_the_elastic_constants_in_K": 612, "least_lattice_thermal_conductivity_at_300_K_by_Cahill's_model_in_W/(m_K)": 1.47, "lattice_thermal_conductivity_at_300_K_by_Slack's_formula_in_W/(m_K)": 36.3}, "notes_on_the_results": {"notes": ["Sound, from the elastic constants by the DFT code's r²SCAN+D4: in a polycrystal 7.21 km/s lengthwise and 3.84 in shear, from a bulk modulus of 224 GPa, a shear modulus of 102 GPa and a density of 6.93 g/cm³. Its acoustic impedance is 50.0 MRayl.", "The three waves' speeds in km/s are 7.73, 3.43 and 3.43 along a. Over all directions they range from 3.43 to 7.73.", "Debye temperature: 612 K, from a mean speed of 4.27 km/s, which is over the single crystal's directions and weights the slowest waves most.", "Cahill's model gives 1.47 W/(m K) at 300 K for the conductivity that its lattice would have as a glass, which is roughly the least that it could have.", "Slack's formula gives 36 W/(m K) at 300 K, for 2 atoms in the primitive cell and a Grüneisen parameter of 1.78, which is only guessed from Poisson's ratio, 0.30. No scattering of phonons was calculated.", "A scan of these strained cells with the program dftd4 found no sharp step in D4."]}, "run_times": {"this_calculation": ["r²SCAN+D4 relaxation in a fixed cell for the elastic constants, 5 runs (4 atoms, 500 k-points, spin-polarised, 1 step): 14 to 23 s each on 4 vCPUs (Intel Xeon), summing to 83 s.", "dftd4, D4 dispersion coefficients under strain (4 atoms): 1 s on 4 vCPUs (AMD EPYC).", "Together these used 5.6 vCPU-minutes."]}}